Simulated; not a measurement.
{"formula": "Ba5(BO3)3(CN)", "space_group": "C222_1", "property": "Bader charges", "method": {"name": "r²SCAN, with Bader's analysis of the density", "program": "our DFT code", "known_error": "In our tests on over 100 crystals, our DFT code's and VASP's mean charges of an element differed by 0.01 e in the median, and by about 0.3 e at most, in perchlorates, where our DFT code's match a calculation with all the electrons."}, "notes": ["A Bader charge is not an oxidation state: in a salt it's usually smaller, and in an alloy it also counts how the atoms share the space.", "Our own script averages the atoms' charges, and gives any maximum of the density on a bond between two like atoms of a non-metal or metalloid to those atoms.", "The remaining notes are on the crystal's structure and ground state.", "The gap in r²SCAN is typically 20 to 30% too narrow, by our tests."], "values": {"mean_charges_e": {"Ba": 1.61, "B": 2.38, "C": 0.73, "O": -1.6, "N": -1.58}, "mean_basin_volumes_Å3": {"Ba": 24.3, "B": 1.7, "C": 15.5, "O": 16.5, "N": 18.6}}, "structure": {"cell": {"a": 10.475, "b": 14.746, "c": 8.013}, "sites": [["Ba", "4a", 0.2412, 0, 0], ["Ba", "4b", 0, 0.3609, 0.25], ["Ba", "4b", 0, 0.6449, 0.25], ["Ba", "8c", 0.1361, 0.1282, 0.434], ["B", "4a", 0.6268, 0, 0], ["B", "8c", 0.1948, 0.2102, 0.0306], ["C", "4b", 0, 0.8835, 0.25], ["O", "4a", 0.494, 0, 0], ["O", "8c", 0.1209, 0.1484, 0.117], ["O", "8c", 0.1448, 0.2941, 0.9912], ["O", "8c", 0.1799, 0.3119, 0.488], ["O", "8c", 0.1909, 0.4984, 0.1511], ["N", "4b", 0, 0.9629, 0.25]], "relaxed_in": "r²SCAN", "starting_structure": "a calculated one from the Materials Project"}, "ground_state": {"method": "r²SCAN", "program": "our DFT code", "energy_above_hull_meV_per_atom": 20, "magnetic_order": "none"}, "run_times": {"this_property": ["Our DFT code, r²SCAN single point with Bader charges (38 atoms, 72 k-points): 28 s on 16 vCPUs (AMD EPYC)."]}}